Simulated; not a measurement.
{"formula": "Sr3Re2O9", "space_group": "R-3m", "property": "band gap", "method": {"name": "HSE06, without phonons or spin–orbit coupling, but for the values that name the coupling", "program": "dft", "known_error": "In our tests HSE06 closed several narrow gaps, of up to 0.3 eV, and an optical one of 0.75 eV. A zero can also be false where the real crystal has a lower symmetry."}, "notes": ["The calculation keeps the crystal's symmetry, so it could miss a gap that needs orbitals or charges to order, or atoms to pair."], "structure": {"cell": {"a": 5.522, "c": 20.062}, "sites": [["Sr", "3a", 0, 0, 0], ["Sr", "6c", 0, 0, 0.2084], ["Re", "6c", 0, 0, 0.3936], ["O", "9e", 0.5, 0, 0], ["O", "18h", 0.1643, 0.8357, 0.5598]], "relaxed_in": "r²SCAN", "starting_structure": "a calculated one, made by putting other elements into a structure from the Materials Project or the Crystallography Open Database and relaxing it with the learned potential PET-OMat"}, "values": {"band_gap_eV": 0.0, "band_gap_with_spin_orbit_eV": 0.0}, "ground_state": {"method": "r²SCAN", "program": "dft", "energy_above_hull_meV_per_atom": 7, "band_gap_eV": 0.0, "band_gap_with_spin_orbit_eV": 0.0, "magnetic_order": "none"}, "notes_on_the_results": {"notes": ["When HSE06 is made self-consistent with spin–orbit coupling, there is still no gap."]}, "run_times": {"this_property": ["HSE06 single point with band energies (14 atoms, 108 k-points, bands at 8 k-points): 53 s on 16 vCPUs (Intel Xeon).", "HSE06 single point (14 atoms, 108 k-points): 42 s on 16 vCPUs (Intel Xeon).", "r²SCAN+SOC single point with band energies (14 atoms, 196 k-points, with a search for the band edges over many further k-points): 24 s on 16 vCPUs (Intel Xeon).", "HSE06+SOC single point with band energies (14 atoms, 108 k-points, bands at 1 k-point): 7.2 min on 32 vCPUs (Intel Xeon).", "Together these used 4.3 vCPU-hours."]}}